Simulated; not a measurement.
{"material": "amorphous Zr₄₅La₂₃Ta₁₈Hf₁₄ oxide", "family": "amorphous high-κ oxides", "design": {"base": "Zr", "second": "La", "second_percent": 23, "third": "Hf", "third_percent": 14, "fourth": "Ta", "fourth_percent": 18, "nitrogen": 0}, "nominal_atomic_percent": {"Hf": 4.71, "La": 7.73, "O": 66.39, "Ta": 6.05, "Zr": 15.13}, "method": "One cell of this glass, which learned potentials quenched from the melt and DFT then relaxed. One cell's values scatter about the glass's. Springs kept the hot anions from pairing. So fast a quench leaves more disorder than a real glass has, and the composition may really crystallise or unmix. VASP then calculated the cells in r²SCAN+rVV10 at one k-point, without spin. A cell counts as relaxed if no force is over 0.15 eV/Å. A learned potential proposes how the ions follow a strain or a field, and directions in which it slides are pinned. That can leave one cell's modulus a fifth too high. The moduli are Voigt's averages, an upper bound. Neighbours are counted within 1.32 times the cation's usual distance to its three nearest anions, and their means are over the cations. The mean bond length averages each kind of bond's median. The formation energy is from the elements' crystals and molecules, whose runs had their own cutoff and k-meshes, with no correction. The electrons' responses are plain r²SCAN's. The spectrum is of independent electrons on a finer mesh, with the empty bands raised by HSE06's shift. Tauc's line is fitted where α is 30,000 to 200,000 per cm, and no gap is given where it ends well below the cells' lowest transitions. The index is at 633 nm, from ε∞ in a finite field, with that spectrum's dispersion.", "check_against_measurements": {"summary": "Against measurements on dense films and bulk glasses of oxides and oxynitrides, this method's mean error, and its root-mean-square error in a change, were: density 1% low and 5% (45 cases); Young's modulus 18% low and 21% (29 cases); index 1% high and 3% (34 cases); dielectric constant κ 3% low and 37% (76 cases); Tauc gap 13% low and 23% (31 cases, and 1 with no value). Over amorphous materials of all sorts, they were 1% high and 2% for 50 bond lengths, and 1% high and 13% for 53 coordination numbers. No formation energy or thermal conductivity was compared.", "properties": {"density": {"bar": "met", "least_change_taken_as_resolved": "12%"}, "Young's modulus": {"bar": "missed, with an error in a change of 21% (23% among films), against a bar of 11% and 64% for predicting no change", "least_change_taken_as_resolved": "26%"}, "refractive index": {"bar": "missed, with an error in a change of 4.1% among films, against a bar of 3.5% and 19% for predicting no change", "least_change_taken_as_resolved": "7%"}, "dielectric constant κ": {"bar": "missed, with an error in a change of 37% (45% among films), against a bar of 15% and 90% for predicting no change", "least_change_taken_as_resolved": "57%"}, "Tauc gap": {"bar": "missed, with an error in a change of 23%, against a bar of 9% and 39% for predicting no change", "least_change_taken_as_resolved": "26%"}, "mean bond length": {"bar": "missed, with an error in a change of 2.7% among films, against a bar of 2% and 22% for predicting no change", "least_change_taken_as_resolved": "4%"}, "mean coordination number": {"bar": "missed, with an error in a change of 13% (15% among films), against a bar of 10% and 69% for predicting no change", "least_change_taken_as_resolved": "17%"}}}, "known_limit": "In the comparison with measurements, five of nine films with much La or Zr had a calculated κ of 1.6 to 1.8 times the measured one, though two of LaLuO₃ had a third too little. So a rise in κ that comes from adding either may not be real.", "atoms_in_the_cell": {"Hf": 4, "La": 8, "O": 67, "Ta": 6, "Zr": 16}, "density_g_per_cm3": 6.532, "youngs_modulus_gpa": 112.678, "mean_coordination": 6.412, "mean_bond_length_angstrom": 2.193, "formation_energy_ev_per_atom": -3.593, "static_dielectric_constant": 20.714, "refractive_index": 2.117, "tauc_gap_ev": 5.051, "bulk_modulus_gpa": 96.748, "shear_modulus_gpa": 43.142, "electronic_dielectric_constant": 4.33, "hse06_gap_between_levels_at_gamma_ev": 4.86, "failures": [], "structure_from_the_learned_potential": {"cubic_cell_side_angstrom": 11.191, "positions_angstrom": {"Hf": [[9.114, 3.452, 10.835], [7.948, 8.947, 7.235], [1.933, 2.827, 10.513], [8.358, 1.795, 3.192]], "La": [[3.504, 0.523, 1.708], [0.994, 8.256, 2.333], [2.253, 2.637, 4.785], [10.734, 5.421, 4.465], [8.388, 2.559, 6.637], [7.39, 7.004, 10.166], [0.149, 8.722, 7.526], [0.008, 5.821, 10.856]], "O": [[11.053, 9.631, 0.777], [1.975, 6.055, 2.958], [1.981, 1.05, 9.397], [2.232, 0.398, 3.707], [2.506, 9.931, 0.63], [3.094, 0.819, 6.53], [7.927, 10.962, 2.997], [6.413, 8.709, 8.569], [11.138, 3.33, 0.048], [1.899, 5.489, 6.045], [3.029, 9.282, 7.025], [1.406, 1.227, 0.688], [5.073, 0.195, 8.092], [9.277, 2.912, 1.782], [6.592, 8.908, 5.675], [5.107, 4.153, 1.82], [10.544, 6.983, 6.149], [1.556, 3.842, 8.762], [0.743, 10.401, 5.772], [8.357, 6.046, 3.829], [5.659, 6.295, 8.649], [4.583, 7.124, 6.065], [7.953, 10.525, 10.963], [7.85, 6.971, 6.571], [3.833, 7.299, 1.012], [3.739, 2.597, 0.104], [10.335, 0.633, 2.715], [8.712, 5.289, 0.698], [3.649, 4.459, 4.022], [4.187, 9.473, 9.44], [7.594, 3.132, 4.424], [8.768, 8.206, 0.915], [5.936, 3.942, 9.979], [7.72, 10.96, 8.443], [6.826, 0.524, 5.57], [2.239, 2.929, 2.353], [3.892, 4.554, 7.697], [6.006, 5.061, 5.131], [5.319, 0.589, 11.141], [1.231, 7.563, 0.08], [0.464, 6.307, 8.453], [5.867, 2.63, 7.193], [10.181, 9.262, 3.251], [7.649, 2.098, 10.851], [0.158, 3.206, 3.783], [4.633, 2.165, 4.752], [9.404, 9.79, 6.216], [4.66, 10.664, 5.018], [6.427, 2.051, 2.34], [9.322, 5.075, 9.509], [10.485, 6.486, 2.193], [7.555, 4.612, 7.667], [10.47, 10.7, 9.065], [9.934, 4.322, 6.366], [6.659, 6.547, 1.254], [5.961, 8.754, 0.062], [9.158, 7.918, 8.56], [2.135, 4.783, 0.109], [7.094, 8.235, 3.15], [2.433, 8.356, 4.31], [3.036, 6.973, 8.819], [9.389, 2.255, 9.03], [4.889, 6.961, 3.438], [1.635, 9.575, 9.307], [5.053, 9.769, 2.516], [10.069, 0.705, 0.145], [9.405, 1.285, 4.978]], "Ta": [[8.56, 6.679, 2.028], [9.009, 0.506, 9.694], [5.758, 4.4, 8.204], [2.135, 5.407, 7.932], [5.459, 7.979, 1.786], [5.178, 1.044, 6.29]], "Zr": [[10.292, 10.708, 4.658], [6.405, 10.1, 4.066], [4.615, 7.934, 7.837], [6.69, 6.869, 4.88], [0.736, 10.857, 10.677], [6.109, 10.408, 9.912], [3.11, 4.658, 1.868], [0.077, 2.274, 1.996], [2.911, 8.302, 10.648], [3.292, 6.436, 4.592], [3.067, 10.901, 8.33], [2.688, 10.181, 5.118], [5.67, 3.628, 3.79], [5.791, 2.583, 0.404], [9.424, 5.865, 7.517], [9.291, 10.204, 1.462]]}}, "structure_relaxed_by_dft": {"cubic_cell_side_angstrom": 11.143, "positions_angstrom": {"Hf": [[9.089, 3.427, 10.787], [7.919, 8.909, 7.232], [1.936, 2.823, 10.499], [8.313, 1.776, 3.173]], "La": [[3.522, 0.549, 1.714], [1.023, 8.228, 2.282], [2.252, 2.706, 4.762], [10.702, 5.412, 4.419], [8.39, 2.549, 6.607], [7.345, 6.915, 10.122], [0.166, 8.696, 7.524], [0.028, 5.826, 10.807]], "O": [[10.967, 9.518, 0.701], [1.855, 6.01, 3.016], [1.931, 1.067, 9.352], [2.163, 0.454, 3.676], [2.527, 9.872, 0.664], [3.072, 0.881, 6.476], [7.882, 10.88, 2.989], [6.408, 8.662, 8.589], [11.113, 3.345, 0.076], [1.903, 5.384, 6.025], [3.015, 9.27, 6.955], [1.412, 1.204, 0.693], [5.043, 0.243, 8.056], [9.234, 2.894, 1.767], [6.466, 8.851, 5.745], [5.096, 4.162, 1.782], [10.547, 6.96, 6.107], [1.505, 3.815, 8.74], [0.73, 10.372, 5.774], [8.279, 5.977, 3.813], [5.646, 6.287, 8.556], [4.529, 7.047, 6.047], [7.891, 10.432, 10.892], [7.873, 6.948, 6.536], [3.728, 7.127, 1.151], [3.774, 2.551, 0.03], [10.273, 0.619, 2.692], [8.644, 5.247, 0.674], [3.648, 4.473, 3.983], [4.153, 9.485, 9.325], [7.582, 3.143, 4.387], [8.629, 8.187, 0.929], [6.018, 3.987, 9.942], [7.678, 10.916, 8.377], [6.811, 0.514, 5.546], [2.208, 3.028, 2.237], [3.879, 4.489, 7.73], [5.979, 4.988, 5.241], [5.315, 0.565, 0.002], [1.325, 7.535, 0.033], [0.477, 6.3, 8.413], [5.885, 2.638, 7.155], [10.16, 9.203, 3.214], [7.634, 2.035, 10.782], [0.162, 3.178, 3.797], [4.633, 2.199, 4.718], [9.343, 9.739, 6.17], [4.623, 10.673, 4.963], [6.376, 2.028, 2.34], [9.332, 5.051, 9.475], [10.419, 6.469, 2.13], [7.589, 4.623, 7.645], [10.43, 10.647, 9.004], [9.945, 4.293, 6.342], [6.609, 6.505, 1.248], [5.618, 8.632, 0.025], [9.131, 7.878, 8.548], [2.2, 4.807, 0.031], [7.019, 8.162, 3.191], [2.442, 8.352, 4.258], [3.066, 6.956, 8.777], [9.363, 2.247, 8.975], [4.865, 6.83, 3.454], [1.666, 9.533, 9.273], [5.013, 9.692, 2.535], [10.024, 0.684, 0.139], [9.362, 1.27, 4.949]], "Ta": [[8.498, 6.631, 2.028], [8.956, 0.501, 9.639], [5.781, 4.393, 8.146], [2.147, 5.361, 7.927], [5.389, 7.892, 1.837], [5.158, 1.065, 6.251]], "Zr": [[10.246, 10.651, 4.628], [6.374, 10.036, 4.088], [4.611, 7.947, 7.777], [6.631, 6.802, 4.932], [0.74, 10.789, 10.626], [6.044, 10.377, 9.86], [3.123, 4.792, 1.824], [0.098, 2.265, 1.995], [3.045, 8.264, 10.642], [3.219, 6.415, 4.61], [3.016, 10.901, 8.266], [2.65, 10.18, 5.076], [5.666, 3.65, 3.762], [5.789, 2.593, 0.387], [9.44, 5.833, 7.493], [9.237, 10.148, 1.436]]}}, "run_times": ["melt and quench on the learned potential PET-MAD-S 1.6 (with VASP's single points, to correct its pressure), 6 runs (101 to 104 atoms): 6,495 to 7,102 s each on 4 vCPUs (AMD EPYC).", "r²SCAN+rVV10 relaxation in VASP, 6 runs (101 to 104 atoms): 397 to 2,379 s each on 16 vCPUs (AMD EPYC, Intel Xeon).", "r²SCAN response to a field in VASP, 4 runs (101 atoms): 1,597 to 4,111 s each on 16 vCPUs (AMD EPYC, Intel Xeon).", "r²SCAN+rVV10 force constants in VASP, 4 runs (101 atoms): 1,123 to 2,086 s each on 16 vCPUs (AMD EPYC).", "r²SCAN+rVV10 elastic constants in VASP, 6 runs (101 to 104 atoms): 1,604 to 3,780 s each on 16 vCPUs (AMD EPYC, Intel Xeon).", "HSE06 levels in VASP, 4 runs (101 atoms): 355 to 494 s each on 16 vCPUs (AMD EPYC, Intel Xeon).", "r²SCAN optical spectrum in VASP, 4 runs (101 atoms): 712 to 1,283 s each on 16 vCPUs (AMD EPYC, Intel Xeon)."]}